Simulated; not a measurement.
{"formula": "Nb13Pd3", "space_group": "Amm2", "property": "plasma frequency and Fermi velocity", "method": {"name": "r²SCAN", "program": "The DFT code and BoltzTraP2 26.3.1", "known_error": "In our tests on 28 metals, its plasma frequencies missed the measured ones by 13% in the median and were mostly too high, most of all in the magnets Fe and FeSn, at 1.7 and 2.6 times the measured."}, "notes": ["BoltzTraP2 interpolated the bands from 124 irreducible k-points. The sums over the Fermi surface are at 300 K, without spin–orbit coupling. The plasma frequency is Drude's, unscreened. All electrons are taken to have one mean free path λ, which isn't calculated. Correlations that make electrons heavier are left out."], "structure": {"cell": {"a": 6.617, "b": 9.267, "c": 9.095}, "sites": [["Nb", "2a", 0, 0, 0], ["Nb", "2a", 0, 0, 0.4971], ["Nb", "2b", 0.5, 0, 0.5093], ["Nb", "4c", 0.2506, 0, 0.7508], ["Nb", "4d", 0, 0.2433, 0.7495], ["Nb", "4e", 0.5, 0.2419, 0.2459], ["Nb", "8f", 0.2482, 0.2496, 0.5021], ["Pd", "2b", 0.5, 0, 0.9936], ["Pd", "4c", 0.248, 0, 0.2555]], "relaxed_in": "r²SCAN", "starting_structure": "a calculated one from the Alexandria database"}, "values": {"plasma_frequency_eV": 3.85, "rms_fermi_velocity_1e5_m_per_s": 3.46, "resistivity_times_mean_free_path_1e-16_ohm_m2": 12.4, "lowest_plasma_frequency_eV": 3.57, "highest_plasma_frequency_eV": 4.0, "resistivity_times_mean_free_path_along_best_axis_1e-16_ohm_m2": 11.4, "resistivity_times_mean_free_path_along_worst_axis_1e-16_ohm_m2": 14.9}, "ground_state": {"method": "r²SCAN", "program": "dft", "energy_above_hull_meV_per_atom": 35, "magnetic_order": "none"}, "notes_on_the_results": {"notes": ["The plasma frequency is 4.00 eV along b, 3.98 along c and 3.57 along a, with a root mean square of 3.85. On their own k-mesh, these sums have 0.82 states per eV and atom at the Fermi level.", "The resistivity times λ is 11.4 × 10⁻¹⁶ Ω m² along c, 11.5 along b and 14.9 along a, with a harmonic mean of 12.4."]}, "run_times": {"this_property": ["r²SCAN single point with band energies, 3 runs (16 atoms, 144 k-points): from 17 s (bands at 54 k-points) to 63 s (bands at 320 k-points) on 16 vCPUs (AMD EPYC), summing to 1.8 min.", "BoltzTraP2, band interpolation and Boltzmann transport, 2 runs (16 atoms, 14 bands): 4 s (54 irreducible k-points) and 4 s (124 irreducible k-points) on 4 vCPUs (AMD EPYC).", "Together these used 29 vCPU-minutes."]}}